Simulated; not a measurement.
{"formula": "K2Se", "space_group": "Fm-3m", "property": "an insulator's gap by GW with its levels iterated, and r²SCAN's screening held", "method": {"name": "evGW₀, starting from the crystal as relaxed in r²SCAN+rVV10", "program": "VASP 6.6.1; our DFT code", "as_run": ["evGW₀, by VASP on top of our DFT code's G₀W₀, on the structure that r²SCAN+rVV10 relaxed in our DFT code, without spin–orbit coupling or phonons. The levels in G are iterated, while the orbitals and the screening stay r²SCAN's."], "by_quantity": ["band gap, least direct gap: evGW₀"], "in_general": "The quasiparticle levels are put back into the Green's function until they reproduce themselves, while the orbitals and the screening stay r²SCAN's. That suits s and p semiconductors, and fails where r²SCAN's bands are poor. Spin–orbit coupling and phonons are left out. On nine simple solids it missed measured gaps, with phonons' effect removed, by 0.1 eV on average and 0.4 at worst. Our DFT code calculates the first step and VASP the further cycles. Our own scripts extrapolate the first step in plane waves and k-points, add the cycles' change, and interpolate onto denser bands."}, "notes": ["evGW₀, by VASP on top of our DFT code's G₀W₀, on the structure that r²SCAN+rVV10 relaxed in our DFT code, without spin–orbit coupling or phonons. The levels in G are iterated, while the orbitals and the screening stay r²SCAN's."], "structure": {"cell": {"a": 7.628}, "sites": [["K", "8c", 0.25, 0.25, 0.25], ["Se", "4a", 0, 0, 0]], "relaxed_in": "r²SCAN+rVV10", "starting_structure": "a measured one from the Crystallography Open Database"}, "values": {"band_gap_by_evGW₀_in_eV": 4.37, "least_direct_gap_by_evGW₀_in_eV": 4.46}, "notes_on_the_results": {"notes": ["Band gap by evGW₀: 4.37 eV, indirect, from X to Γ. The least direct gap is 4.46 eV, at Γ. Other k-points, in another valley or along a flat band, lie so near an edge in energy that whether the gap is direct is too close to tell.", "Between the two edge states r²SCAN gives a gap of 2.59 eV, one step of GW from it gives 4.10 and evGW₀ gives 4.37.", "One step keeps only the share Z of the correction, 0.77 at the top and 0.83 at the bottom, and iterating the levels restores part of the rest.", "Convergence: the first step is our DFT code's, extrapolated in its k-mesh and basis, with a remainder that is fitted to higher cutoffs in small cells. What the cycles add to it is VASP's, on 16 k-points with the screening cut off at 100 eV. The numerical error is about ±0.08 eV, its largest part from the first step's extrapolations."], "on_the_method": {"caveats": ["The numerical error is about ±0.08 eV, its largest part from the first step's extrapolations."], "uncertainty_of_the_calculation": {"band gap": "0.08 eV"}}}, "run_times": {"this_calculation": ["Our DFT code, G₀W₀@r²SCAN quasiparticle energies with their ground state, 6 runs (3 atoms): from 5 s (4 k-points, 269 bands, 100 eV screening cutoff) to 6.8 min (4 k-points, 2,033 bands, 400 eV screening cutoff) on 4 vCPUs, summing to 9.7 min.", "Our DFT code, r²SCAN+rVV10 single point with band energies (3 atoms, 5×5×5 k-mesh, bands at 3 k-points): 3 s on 4 vCPUs (Intel Xeon)."]}}